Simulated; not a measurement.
{"formula": "CdZnS2", "space_group": "P-4m2", "property": "surface energy and band edges", "of": {"face": "(1 0 0)", "terminations": ["CdS, with ZnS at 1.98 Å beneath it as cut", "ZnS, with CdS at 1.98 Å beneath it as cut"]}, "method": {"name": "r²SCAN on a slab, with HSE06 for the band edges that are marked so", "program": "dft", "known_error": "In our tests on ten faces, ionisation energies were on average 0.4 eV off in HSE06 and 0.8 in r²SCAN, and up to 1.1 and 1.7 too low (MgO), and seven faces' affinities 0.3 and 0.4 eV off on average, and up to 0.9 and 1.2; the surface energy is untested."}, "notes": ["The band edges are the crystal's own, and leave out the face's states in the gap, which either side may hold.", "The cut breaks 4.4 Cd–S (2.53 Å) and 4.4 Zn–S (2.35 Å) bonds per nm², for the two new faces together.", "The slab's two sides differ, so its energy and stress are their means, and any pair of numbers is in the order of the terminations.", "The slab is bare and stoichiometric. A learned potential (PET-OMat) chose its cut and starting positions, from which r²SCAN relaxed it, with its middle held. A reconstruction may have been missed.", "The remaining notes are on the crystal's structure and ground state.", "The gap in r²SCAN is typically 20 to 30% too narrow, by our tests."], "structure": {"cell": {"a": 3.955, "c": 5.705}, "sites": [["Cd", "1a", 0, 0, 0], ["Zn", "1c", 0.5, 0.5, 0.5], ["S", "2g", 0, 0.5, 0.276]], "relaxed_in": "r²SCAN", "starting_structure": "a calculated one from the Materials Project", "slab": {"atoms": 24, "thickness_A": 23.7, "surface_cell": {"a": 3.96, "b": 5.71, "gamma": 90.0}}}, "values": {"mean_surface_energy_J_per_m2": 0.49, "ionisation_energy_eV": [6.1, 6.31], "electron_affinity_eV": [4.17, 4.39], "ionisation_energy_hse06_eV": [6.5, 6.71], "electron_affinity_hse06_eV": [3.96, 4.17], "filled_surface_states_above_valence_top_eV": 0.13, "mean_tensile_surface_stress_averaged_over_directions_N_per_m": 0.2, "outer_atoms_move_out_from_slab_middle_A": [{"Cd": -0.42, "S": 0.1}, {"Zn": -0.47, "S": 0.18}]}, "ground_state": {"method": "r²SCAN", "program": "dft", "energy_above_hull_meV_per_atom": 20, "magnetic_order": "none"}, "notes_on_the_results": {"notes": ["The remaining notes are on the crystal's structure and ground state.", "Another structure of this formula, one built by analogy in space group I-42d, lies 12 meV per atom below the crystal."]}, "run_times": {"this_property": ["The learned potential PET-OMat, first guess at the structure, which DFT may not use (4 atoms): 9 s on 4 vCPUs (AMD EPYC).", "The learned potential PET-OMat, screening and relaxations of candidate slabs, 3 runs (at most 128 atoms): from 22 s (1 face) to 2.2 min (12 faces) on 16 vCPUs, summing to 3.0 min.", "r²SCAN relaxation in a fixed cell, 3 runs (9 k-points, cell with vacuum, 4 steps): from 28 s (28 atoms) to 50 s (24 atoms) on 4 vCPUs (Intel Xeon), summing to 2.1 min.", "r²SCAN relaxation in a fixed cell, 5 runs (cell with vacuum): from 5 s (16 atoms, 15 k-points, 3 steps) to 41 s (40 atoms, 9 k-points, 4 steps) on 16 vCPUs, summing to 97 s.", "r²SCAN single point, 15 runs: from 8 s (4 atoms, 168 k-points) to 78 s (24 atoms, 24 k-points, cell with vacuum) on 4 vCPUs (Intel Xeon), summing to 10 min.", "r²SCAN single point (40 atoms, 12 k-points, cell with vacuum): 10 s on 16 vCPUs (AMD EPYC).", "r²SCAN single point with band energies, 4 runs (cell with vacuum): from 16 s (24 atoms, 24 k-points, bands at 33 k-points) to 87 s (40 atoms, 12 k-points, bands at 22 k-points) on 16 vCPUs, summing to 2.8 min.", "r²SCAN single point with band energies, 2 runs (4 atoms, bands at 1 k-point): 7 s (108 k-points) and 7 s (72 k-points) on 4 vCPUs (Intel Xeon).", "HSE06 single point (4 atoms, 108 k-points): 9 s on 16 vCPUs (AMD EPYC).", "HSE06 single point, 4 runs (cell with vacuum): from 14 s (16 atoms, 12 k-points) to 2.2 min (28 atoms, 6 k-points) on 16 vCPUs, summing to 4.6 min.", "Together these used 4.1 vCPU-hours.", "These runs were for 4 cuts of its faces together."]}}